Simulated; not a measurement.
{"formula": "CaAuSb", "space_group": "P6_3/mmc", "property": "surface energy and work function", "of": {"face": "(1 0 -1 1)", "termination": "half a plane of Ca, with Au at 0.30 Å beneath it as cut"}, "method": {"name": "r²SCAN on a slab", "program": "dft", "known_error": "In our r²SCAN tests, work functions were 0.2 eV too low on average and up to 0.7 (37 faces of 16 crystals), and five elements' mean surface energies within 21% of measurement; compounds' are untested."}, "notes": ["The surface stress is rough: in our test on one face of a metal, it went from 0.8 to 1.9 N/m with the mesh and the thickness.", "The cut leaves half of one plane on each side, and a face that ends in a whole plane can have very different values.", "The cut breaks 16.5 Ca–Au (3.38 Å), 11.8 Ca–Sb (3.38 Å) and 4.7 Au–Sb (2.69 Å) bonds per nm², for the two new faces together.", "The slab is bare and stoichiometric. A learned potential (PET-OMat) chose its cut and starting positions, from which r²SCAN relaxed it, with its middle held. A reconstruction may have been missed, and no other thickness was tried.", "The values leave out spin–orbit coupling.", "The remaining notes are on the crystal's structure and ground state.", "A real form can lie above another if it is made at high pressure or temperature. DFT can also misrank two forms, as r²SCAN puts rutile above anatase, and hcp Co above bcc."], "caution": "Some of these results are doubtful; see the notes after them.", "structure": {"cell": {"a": 4.651, "c": 8.211}, "sites": [["Ca", "2a", 0, 0, 0], ["Au", "2c", "1/3", "2/3", 0.25], ["Sb", "2d", "1/3", "2/3", 0.75]], "relaxed_in": "r²SCAN", "starting_structure": "a measured one from the Crystallography Open Database", "slab": {"atoms": 48, "thickness_A": 14.5, "surface_cell": {"a": 9.44, "b": 9.3, "gamma": 104.3}}}, "values": {"surface_energy_J_per_m2": 0.58, "work_function_eV": null, "tensile_surface_stress_averaged_over_directions_N_per_m": 0.3, "outer_atoms_move_out_from_slab_middle_A": {"Ca": -0.65}}, "ground_state": {"method": "r²SCAN", "program": "dft", "energy_above_hull_meV_per_atom": 6, "magnetic_order": "none"}, "notes_on_the_results": {"notes": ["The crystal has next to no gap, but the slab has one of 0.25 eV, and its Fermi level is taken at the middle of that. So its levels are unreliable, and aren't given as values.", "Relaxing forms new Au–Sb bonds of 2.67 Å in place of severed ones.", "It moves Au atoms by up to 2.1 Å, so the values are of a face that has rearranged, and may no longer end as it was cut.", "Relaxed in a learned potential, the crystal itself gains a little by distorting, which may have lowered this surface energy by up to 0.03 J/m².", "The remaining notes are on the crystal's structure and ground state.", "Its volume ends 7% larger than in the measured structure from which it began, which is beyond the usual error.", "The crystal lies 6 meV per atom above another structure of this formula, one from OQMD in space group P6_3mc."]}, "run_times": {"this_property": ["The learned potential PET-OMat, first guess at the structure, which DFT may not use (6 atoms): 8 s on 4 vCPUs (Intel Xeon).", "The learned potential PET-OMat, screening and relaxations of candidate slabs, 3 runs (at most 112 atoms): from 25 s (1 face) to 6.4 min (13 faces) on 16 vCPUs (AMD EPYC), summing to 8.1 min.", "r²SCAN relaxation in a fixed cell, 3 runs (cell with vacuum): from 53 s (24 atoms, 40 k-points, 6 steps) to 1.9 min (48 atoms, 16 k-points, 5 steps) on 16 vCPUs (AMD EPYC), summing to 4.0 min.", "r²SCAN single point, 5 runs: from 26 s (12 atoms, 672 k-points) to 97 s (48 atoms, 36 k-points, cell with vacuum) on 16 vCPUs (AMD EPYC), summing to 4.2 min.", "r²SCAN single point (6 atoms, 1,380 k-points): 95 s on 4 vCPUs (AMD EPYC).", "r²SCAN single point with band energies (48 atoms, 36 k-points, bands at 14 k-points, cell with vacuum): 2.7 min on 16 vCPUs (AMD EPYC).", "Together these used 5.2 vCPU-hours.", "These runs were for 3 cuts of its faces together."]}}